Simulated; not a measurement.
{"fragment": "SiH3Cl", "formula": "SiH3Cl", "covered_by": "Si*, 25 in the cell, or 15.8 a nm²", "face": "PtSi(011)", "about": "Part of a network of reactions for the thermal atomic layer deposition of PtSi on itself. The slab was cut from the crystal at rev-vdW-DF2's lattice (a = 5.657, b = 3.626, c = 5.967 Å), and is 8.2 Å thick, with its lowest 50% of atoms held and Si outermost. In rev-vdW-DF2 it had the lowest surface energy of 37 endings of 9 low-index faces that aren't polar, each in its smallest cell, at chemical potentials midway between those of the film's equilibria with its two neighbouring solids. In rev-vdW-DF2's tests of this slab with Cl, CO and an adatom, a finer k-mesh than the energies' moved an energy of adsorption by up to 0.02 eV (1.4%), and more held layers by 0.11 eV (9.7%), where the percentages are of those energies' mean size.", "method": "Plane-wave PAW DFT in our DFT code. rev-vdW-DF2 made the structures and vibrations, from starts that learned potentials proposed, and r²SCAN+rVV10, optB88-vdW and RPBE are single points on those structures. optB88-vdW is close kin to rev-vdW-DF2, so their agreement shows little. RPBE has no dispersion, so it binds large fragments too weakly, to the slab and to each other. A star marks what is adsorbed. Energies are electronic, with no zero-point energy unless they say so. PET-MAD ran with D3 dispersion. The slab is Pt48Si48, with its lowest 48 atoms held, in a cell of 1.58 nm² by 27.5 Å, with a dipole correction. Its k-mesh is 2×2 shifted for structures and 2×2 shifted for energies, which are extrapolated from a Gaussian smearing of 0.2 eV. Each energy had a search for lower electronic states. rev-vdW-DF2's also tested for a magnet, and the other methods have spin only where it found one. In a bond or a structure the slab's atoms are marked (s) and the layer's (l), and z is from the slab's highest atom under the layer alone. Atoms count as bonded within 1.22 times the sum of their covalent radii plus 0.1 Å, and hollows of different stacking aren't told apart. Wavenumbers are with the slab held still, so by the reduced mass the stretch of a bond to one of its atoms is too low, by up to about half where that atom is much the lighter. The layer is held still too, so the stretch of a heavy atom's bond to one of its light atoms can be several times too low. The layer serves as the surface. Its atoms stay near their places in the lowest arrangement found in which all touch the slab, and none of the slab's moves by over about 1.8 Å. Each energy is taken against that layer alone. Whatever the equation names is added to the whole layer. Whether such a layer would form, or last at a process's temperature, isn't tested here.", "the_layer_alone_in_rev-vdW-DF2": {"copies_by_their_bonds": {"Si to 1 Pt and 1 Si": 13, "Si to 1 Si": 7, "Si to 1 Pt and 2 Si": 2, "Si to 2 Pt and 1 Si": 2, "no bond to the slab": 1}, "contacts_of_bonding_length_between_copies": {"Si–Si": 39}, "it_rebuilds_the_face": "It moves atoms of the slab by up to about 0.8 Å."}, "known_errors": ["Against 9 binding energies of H, O and small molecules on Ru, Rh and Ir, derived from measurements, the mean absolute error was 0.33 eV (29% of the mean size) in rev-vdW-DF2, 0.49 (43%) in r²SCAN+rVV10, 0.33 (29%) in optB88-vdW and 0.29 (25%) in RPBE. In rev-vdW-DF2, all of them were too strong. RPBE's error is mostly that of NH₃ and two alkanes, which it binds too weakly or not at all. In rev-vdW-DF2, 7 differences between them of over 0.2 eV (0.61 on average) were 25% off, and 100% had the right sign. So rev-vdW-DF2 missed our pass mark (0.2 eV and 25%, with differences under 50% off and 85% right in sign). Trends between faces are barely tested. No measured case had a halogen, a precursor or a large ligand, or was on Mo or a compound.", "That check is of clean faces. Among spectators only two values were checked, water's binding among O on Ru and CO's barrier to burning among O on Rh (with 0.44 of a layer, against the measured 0.5), and the mean absolute error was 0.18 eV (20% of the mean size) in rev-vdW-DF2, 0.33 (37%) in r²SCAN+rVV10, 0.18 (21%) in optB88-vdW and 0.27 (30%) in RPBE. These are too few for a pass.", "A lower arrangement may exist. A fragment that is no step's reactant has seldom had such a start.", "Of 161 random states and tops on covered faces, a search twice as long from another seed found one lower by over 0.1 eV for 29 (18%), by 1.12 eV at most, and only a higher one for 25. It found one for 1 of the 2 that had none.", "In 14 random cases with no spin in the narrower cells, VASP's r²SCAN+rVV10 gave the saddles' heights over their two ends within 0.008 eV of this program's on average (1.0% of their mean size), and 0.04 eV at worst."], "search": "The learned potential PET-MAD relaxed 40 starts, and then 16 changes to the lowest. The starts brought the free molecule down onto the layer, so a lower form may lie behind a barrier. Another learned potential relaxed the lowest again, with more starts. DFT relaxed 5 of the proposed structures.", "reaction": "SiH3Cl(g) → SiH3Cl*", "its_energy_eV": {"covered": {"rev-vdW-DF2": -0.37, "r²SCAN+rVV10": -0.38, "optB88-vdW": -0.45, "RPBE": 0.2, "range": "0.65 eV, 186% of their mean size (0.08 eV without RPBE)", "signs": "differ, but only by RPBE's"}, "clean": {"rev-vdW-DF2": -0.32, "r²SCAN+rVV10": -0.35, "optB88-vdW": -0.4, "RPBE": 0.19}}, "rise_from_the_clean_face_eV": {"rev-vdW-DF2": -0.06, "r²SCAN+rVV10": -0.03, "optB88-vdW": -0.05, "RPBE": 0.01, "range": "0.07 eV, of values near zero (0.03 eV without RPBE)", "signs": "too near zero to tell"}, "in_rev-vdW-DF2": {"bonded": "no bond to the slab", "bonded_on_the_clean_face": "no bond to the slab", "bonds_to_the_slab_Å": "none, and the nearest contact is 3.19 Å", "own_bonds_Å": {"Si1–H2": 1.49, "Si1–H3": 1.49, "Si1–H4": 1.49, "Si1–Cl5": 2.08}, "bader_charge_e": -0.04, "bader_charges_e": {"Si1": 2.68, "H2": -0.65, "H3": -0.64, "H4": -0.65, "Cl5": -0.77}, "work_function_eV": {"the_layer_alone": 4.58, "with_it": 4.48}, "wavenumbers_cm-1": "29 34 51 60 73 125 505 625 629 890 906 916 2162 2179 2191", "structure_Å": "Si1 0.00 0.00 5.19; H2 -0.82 -0.73 4.18; H3 -0.48 -0.28 6.57; H4 1.44 -0.34 5.05; Cl5 -0.21 2.04 4.84"}, "run_times": ["a search for a fragment's layers with the learned potential PET-MAD (124 atoms): 2,722 s on 16 vCPUs (AMD EPYC).", "anneals by molecular dynamics, and relaxations with a learned potential, and not DFT (121 atoms): 119 s on one shared H100.", "relaxations with a learned potential, and not DFT, 2 runs (121 to 126 atoms): 1 to 5 s each on one shared H100.", "rev-vdW-DF2 relaxation of a slab in our DFT code, 9 runs (121 to 126 atoms): 138 to 912 s each on 16 vCPUs (AMD EPYC, Intel Xeon).", "rev-vdW-DF2 single point on a slab in our DFT code, with a search for lower electronic states, 4 runs (121 to 126 atoms): 43 to 476 s each on 16 vCPUs (AMD EPYC, Intel Xeon).", "a search for a fragment's poses with the learned potential PET-MAD (126 atoms): 406 s on 16 vCPUs (Intel Xeon).", "r²SCAN+rVV10 single point on a slab in our DFT code, with a search for lower electronic states, 2 runs (121 to 126 atoms): 398 to 399 s each on 16 vCPUs (Intel Xeon).", "optB88-vdW single point on a slab in our DFT code, with a search for lower electronic states, 2 runs (121 to 126 atoms): 41 to 62 s each on 16 vCPUs (AMD EPYC).", "RPBE single point on a slab in our DFT code, with a search for lower electronic states, 2 runs (121 to 126 atoms): 50 to 62 s each on 16 vCPUs (AMD EPYC, Intel Xeon).", "rev-vdW-DF2 force constants of an adsorbate by finite differences in our DFT code (126 atoms): 875 s on 16 vCPUs (Intel Xeon)."]}